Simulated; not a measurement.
{"series": "Responses to fields and strains: AlN with 6 Li on cation sites and 12 X on cation sites, in a cell of 48 formula units, stress-free", "what_changes": "the element X", "about": "These values are gathered from the members' own records, and the series may have further members that aren't given here. A pair of members is compared in the methods that have both. The methods disagree on it if two put it in opposite orders, each by more than any stated margin, and it's otherwise too close to tell if one is within that margin. Signs are counted likewise. A percentage is null where the mean size is within the margin. Agreement between methods doesn't show that they're right.", "quantities": [{"quantity": "the wurtzite phase's static permittivity along c", "methods_and_checks": ["DFT, for one domain at 0 K, from structures that the learned potential PET-MAD proposed. Each functional has its own relaxations. Against measurements, the static permittivity of stress-free cells in r²SCAN+rVV10 had errors of −35 to +15% (9 values) in AlN and its alloys."], "members": [{"member": "Hf", "r²SCAN+rVV10": 16.76, "r²SCAN": 17.03, "PBEsol": 18.11, "LDA": 18.06, "HSE06": 16.76}, {"member": "Si", "r²SCAN+rVV10": 9.58, "r²SCAN": 9.59, "PBEsol": 10.56, "LDA": 10.28, "HSE06": 9.59}], "agreement": {"margin": 0.05, "all methods": {"on_each_member's_sign": {"agree": 2, "disagree": 0}, "on_each_pair's_order": {"agree": 1, "disagree": 0}}, "r²SCAN against r²SCAN+rVV10": {"on_each_member's_sign": {"agree": 2, "disagree": 0}, "on_each_pair's_order": {"agree": 1, "disagree": 0}, "mean_difference": 0.14, "mean_absolute_difference_as_percent_of_the_mean_size": 1.1, "mean_absolute_difference_in_changes_between_members_as_percent_of_their_mean_size": 3.6}, "PBEsol against r²SCAN+rVV10": {"on_each_member's_sign": {"agree": 2, "disagree": 0}, "on_each_pair's_order": {"agree": 1, "disagree": 0}, "mean_difference": 1.16, "mean_absolute_difference_as_percent_of_the_mean_size": 8.8, "mean_absolute_difference_in_changes_between_members_as_percent_of_their_mean_size": 5.2}, "LDA against r²SCAN+rVV10": {"on_each_member's_sign": {"agree": 2, "disagree": 0}, "on_each_pair's_order": {"agree": 1, "disagree": 0}, "mean_difference": 1.0, "mean_absolute_difference_as_percent_of_the_mean_size": 7.6, "mean_absolute_difference_in_changes_between_members_as_percent_of_their_mean_size": 8.4}, "HSE06 against r²SCAN+rVV10": {"on_each_member's_sign": {"agree": 2, "disagree": 0}, "on_each_pair's_order": {"agree": 1, "disagree": 0}, "mean_difference": 0.005, "mean_absolute_difference_as_percent_of_the_mean_size": 0.0, "mean_absolute_difference_in_changes_between_members_as_percent_of_their_mean_size": 0.1}}}, {"quantity": "the wurtzite phase's e33, in C/m²", "methods_and_checks": ["DFT, for one domain at 0 K, from structures that the learned potential PET-MAD proposed. Each functional has its own relaxations. Against measurements, the constants e of stress-free cells in r²SCAN+rVV10 had errors of −13 to +24% (14 values) in AlN and its alloys."], "members": [{"member": "Hf", "r²SCAN+rVV10": 3.32, "r²SCAN": 3.28, "PBEsol": 3.52, "LDA": 3.66, "HSE06": 3.29}, {"member": "Si", "r²SCAN+rVV10": 1.48, "r²SCAN": 1.41, "PBEsol": 1.69, "LDA": 1.75, "HSE06": 1.51}], "agreement": {"margin": 0.015, "all methods": {"on_each_member's_sign": {"agree": 2, "disagree": 0}, "on_each_pair's_order": {"agree": 1, "disagree": 0}}, "r²SCAN against r²SCAN+rVV10": {"on_each_member's_sign": {"agree": 2, "disagree": 0}, "on_each_pair's_order": {"agree": 1, "disagree": 0}, "mean_difference": -0.055, "mean_absolute_difference_as_percent_of_the_mean_size": 2.3, "mean_absolute_difference_in_changes_between_members_as_percent_of_their_mean_size": 1.6}, "PBEsol against r²SCAN+rVV10": {"on_each_member's_sign": {"agree": 2, "disagree": 0}, "on_each_pair's_order": {"agree": 1, "disagree": 0}, "mean_difference": 0.205, "mean_absolute_difference_as_percent_of_the_mean_size": 8.5, "mean_absolute_difference_in_changes_between_members_as_percent_of_their_mean_size": 0.5}, "LDA against r²SCAN+rVV10": {"on_each_member's_sign": {"agree": 2, "disagree": 0}, "on_each_pair's_order": {"agree": 1, "disagree": 0}, "mean_difference": 0.305, "mean_absolute_difference_as_percent_of_the_mean_size": 12.7, "mean_absolute_difference_in_changes_between_members_as_percent_of_their_mean_size": 3.8}, "HSE06 against r²SCAN+rVV10": {"on_each_member's_sign": {"agree": 2, "disagree": 0}, "on_each_pair's_order": {"agree": 1, "disagree": 0}, "mean_difference": 0.0, "mean_absolute_difference_as_percent_of_the_mean_size": 1.2, "mean_absolute_difference_in_changes_between_members_as_percent_of_their_mean_size": 3.3}}}, {"quantity": "the wurtzite phase's d33 with its plane clamped, in pm/V", "methods_and_checks": ["DFT, for one domain at 0 K, from structures that the learned potential PET-MAD proposed. Each functional has its own relaxations. Against measurements, the constants d of stress-free cells in r²SCAN+rVV10 had errors of −22 to +28% (9 values) in AlN and its alloys."], "members": [{"member": "Hf", "r²SCAN+rVV10": 20.64, "r²SCAN": 20.34, "PBEsol": 25.71, "LDA": 26.13, "HSE06": 20.88}, {"member": "Si", "r²SCAN+rVV10": 4.15, "r²SCAN": 3.99, "PBEsol": 5.27, "LDA": 5.21, "HSE06": 4.29}], "agreement": {"margin": 0.05, "all methods": {"on_each_member's_sign": {"agree": 2, "disagree": 0}, "on_each_pair's_order": {"agree": 1, "disagree": 0}}, "r²SCAN against r²SCAN+rVV10": {"on_each_member's_sign": {"agree": 2, "disagree": 0}, "on_each_pair's_order": {"agree": 1, "disagree": 0}, "mean_difference": -0.23, "mean_absolute_difference_as_percent_of_the_mean_size": 1.9, "mean_absolute_difference_in_changes_between_members_as_percent_of_their_mean_size": 0.8}, "PBEsol against r²SCAN+rVV10": {"on_each_member's_sign": {"agree": 2, "disagree": 0}, "on_each_pair's_order": {"agree": 1, "disagree": 0}, "mean_difference": 3.09, "mean_absolute_difference_as_percent_of_the_mean_size": 25.0, "mean_absolute_difference_in_changes_between_members_as_percent_of_their_mean_size": 24.0}, "LDA against r²SCAN+rVV10": {"on_each_member's_sign": {"agree": 2, "disagree": 0}, "on_each_pair's_order": {"agree": 1, "disagree": 0}, "mean_difference": 3.27, "mean_absolute_difference_as_percent_of_the_mean_size": 26.4, "mean_absolute_difference_in_changes_between_members_as_percent_of_their_mean_size": 26.9}, "HSE06 against r²SCAN+rVV10": {"on_each_member's_sign": {"agree": 2, "disagree": 0}, "on_each_pair's_order": {"agree": 1, "disagree": 0}, "mean_difference": 0.19, "mean_absolute_difference_as_percent_of_the_mean_size": 1.5, "mean_absolute_difference_in_changes_between_members_as_percent_of_their_mean_size": 0.6}}}, {"quantity": "the wurtzite phase's thickness coupling kt², in %", "methods_and_checks": ["DFT, for one domain at 0 K, from structures that the learned potential PET-MAD proposed. Each functional has its own relaxations. Against measurements, the coupling of stress-free cells in r²SCAN+rVV10 had errors of −4 to +94% (7 values) in AlN and its alloys."], "members": [{"member": "Hf", "r²SCAN+rVV10": 31.6, "r²SCAN": 30.7, "PBEsol": 36.1, "LDA": 37.4, "HSE06": 31.6}, {"member": "Si", "r²SCAN+rVV10": 6.7, "r²SCAN": 6.2, "PBEsol": 8.7, "LDA": 9.1, "HSE06": 7.1}], "agreement": {"margin": 0.15, "all methods": {"on_each_member's_sign": {"agree": 2, "disagree": 0}, "on_each_pair's_order": {"agree": 1, "disagree": 0}}, "r²SCAN against r²SCAN+rVV10": {"on_each_member's_sign": {"agree": 2, "disagree": 0}, "on_each_pair's_order": {"agree": 1, "disagree": 0}, "mean_difference": -0.7, "mean_absolute_difference_as_percent_of_the_mean_size": 3.7, "mean_absolute_difference_in_changes_between_members_as_percent_of_their_mean_size": 1.6}, "PBEsol against r²SCAN+rVV10": {"on_each_member's_sign": {"agree": 2, "disagree": 0}, "on_each_pair's_order": {"agree": 1, "disagree": 0}, "mean_difference": 3.25, "mean_absolute_difference_as_percent_of_the_mean_size": 17.0, "mean_absolute_difference_in_changes_between_members_as_percent_of_their_mean_size": 10.0}, "LDA against r²SCAN+rVV10": {"on_each_member's_sign": {"agree": 2, "disagree": 0}, "on_each_pair's_order": {"agree": 1, "disagree": 0}, "mean_difference": 4.1, "mean_absolute_difference_as_percent_of_the_mean_size": 21.4, "mean_absolute_difference_in_changes_between_members_as_percent_of_their_mean_size": 13.7}, "HSE06 against r²SCAN+rVV10": {"on_each_member's_sign": {"agree": 2, "disagree": 0}, "on_each_pair's_order": {"agree": 1, "disagree": 0}, "mean_difference": 0.2, "mean_absolute_difference_as_percent_of_the_mean_size": 1.0, "mean_absolute_difference_in_changes_between_members_as_percent_of_their_mean_size": 1.6}}}, {"quantity": "the wurtzite phase's C33, in GPa", "methods_and_checks": ["DFT, for one domain at 0 K, from structures that the learned potential PET-MAD proposed. Each functional has its own relaxations. Against measurements, the stiffness of stress-free cells in r²SCAN+rVV10 had errors of −16 to +14% (19 values) in AlN and its alloys."], "members": [{"member": "Hf", "r²SCAN+rVV10": 161.0, "r²SCAN": 161.0, "PBEsol": 137.0, "LDA": 140.0, "HSE06": 157.0}, {"member": "Si", "r²SCAN+rVV10": 356.0, "r²SCAN": 354.0, "PBEsol": 320.0, "LDA": 336.0, "HSE06": 351.0}], "agreement": {"margin": 1.5, "all methods": {"on_each_member's_sign": {"agree": 2, "disagree": 0}, "on_each_pair's_order": {"agree": 1, "disagree": 0}}, "r²SCAN against r²SCAN+rVV10": {"on_each_member's_sign": {"agree": 2, "disagree": 0}, "on_each_pair's_order": {"agree": 1, "disagree": 0}, "mean_difference": -1.0, "mean_absolute_difference_as_percent_of_the_mean_size": 0.4, "mean_absolute_difference_in_changes_between_members_as_percent_of_their_mean_size": 1.0}, "PBEsol against r²SCAN+rVV10": {"on_each_member's_sign": {"agree": 2, "disagree": 0}, "on_each_pair's_order": {"agree": 1, "disagree": 0}, "mean_difference": -30.0, "mean_absolute_difference_as_percent_of_the_mean_size": 11.6, "mean_absolute_difference_in_changes_between_members_as_percent_of_their_mean_size": 6.2}, "LDA against r²SCAN+rVV10": {"on_each_member's_sign": {"agree": 2, "disagree": 0}, "on_each_pair's_order": {"agree": 1, "disagree": 0}, "mean_difference": -20.5, "mean_absolute_difference_as_percent_of_the_mean_size": 7.9, "mean_absolute_difference_in_changes_between_members_as_percent_of_their_mean_size": 0.5}, "HSE06 against r²SCAN+rVV10": {"on_each_member's_sign": {"agree": 2, "disagree": 0}, "on_each_pair's_order": {"agree": 1, "disagree": 0}, "mean_difference": -4.5, "mean_absolute_difference_as_percent_of_the_mean_size": 1.7, "mean_absolute_difference_in_changes_between_members_as_percent_of_their_mean_size": 0.5}}}]}